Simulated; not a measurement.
{"formula": "Eu3BeO5", "space_group": "Pnma", "property": "plasma frequency and Fermi velocity", "method": {"name": "r²SCAN", "program": "The DFT code and BoltzTraP2 26.3.1", "known_error": "In our tests on 28 metals, its plasma frequencies missed the measured ones by 13% in the median and were mostly too high, most of all in the magnets Fe and FeSn, at 1.7 and 2.6 times the measured."}, "notes": ["BoltzTraP2 interpolated the bands from 220 irreducible k-points. The sums over the Fermi surface are at 300 K, without spin–orbit coupling. The plasma frequency is Drude's, unscreened. All electrons are taken to have one mean free path λ, which isn't calculated. Correlations that make electrons heavier are left out.", "r²SCAN puts europium's filled 4f states too high, so the real crystal may be a semiconductor, with no Fermi surface.", "These are the figures of the magnetic order that is given, and can change much with that order.", "The remaining notes are on the crystal's structure and ground state.", "A measured crystal that otherwise matches it is reported with a distortion to a lower symmetry, which the calculated one lacks.", "r²SCAN can make the volume of a compound of divalent Eu 5% too small. It also binds trivalent Eu too weakly, by about 0.6 eV for each Eu atom beyond its usual error, in our test against measurement.", "r²SCAN can choose the wrong magnetic order in a metal."], "caution": "The crystal's structure or ground state is in some doubt; see the notes after the results.", "values": {"plasma_frequency_eV": 0.38, "rms_fermi_velocity_1e5_m_per_s": 0.22, "resistivity_times_mean_free_path_1e-16_ohm_m2": 84.0, "lowest_plasma_frequency_eV": 0.24, "highest_plasma_frequency_eV": 0.49, "resistivity_times_mean_free_path_along_best_axis_1e-16_ohm_m2": 51.9, "resistivity_times_mean_free_path_along_worst_axis_1e-16_ohm_m2": 186, "spin_polarisation_of_current_percent": 100}, "structure": {"cell": {"a": 9.437, "b": 7.171, "c": 6.49}, "sites": [["Eu", "4c", 0.0221, 0.25, 0.0921], ["Eu", "8d", 0.1718, 0.0212, 0.5813], ["Be", "4c", 0.3981, 0.25, 0.8072], ["O", "4c", 0.2248, 0.25, 0.8636], ["O", "4c", 0.2778, 0.25, 0.3379], ["O", "4c", 0.4892, 0.25, 0.0216], ["O", "8d", 0.0689, 0.5564, 0.1948]], "relaxed_in": "r²SCAN", "starting_structure": "a measured one from the Crystallography Open Database"}, "ground_state": {"method": "r²SCAN", "program": "dft", "energy_above_hull_meV_per_atom": 0, "magnetic_order": "ferromagnetic"}, "notes_on_the_results": {"notes": ["The plasma frequency is 0.49 eV along b, 0.36 along c and 0.24 along a, with a root mean square of 0.38.", "The resistivity times λ is 51.9 × 10⁻¹⁶ Ω m² along b, 90.3 along c and 186 along a, with a harmonic mean of 84.0.", "The mean plasma frequency is 0.38 eV for the majority spin and 0.00 eV for the minority spin, which add in squares. In these sums the two spins have 1.41 and 0.00 states per eV and atom. With one relaxation time, the current's spin polarisation is 100%, in favour of the majority spin.", "The remaining notes are on the crystal's structure and ground state.", "The crystal's relaxation began in space group P2_1/c with 36 atoms in the primitive cell, and ended within 0.03 Å of the higher symmetry of space group Pnma.", "Its Eu has a moment of about 6 μB, which marks it as trivalent, or nearly so. The real trivalent ion has no moment in its ground state, since its orbital moment, which is left out here, cancels its spin. r²SCAN also puts its one empty majority-spin 4f level at or just above the Fermi level, which closes any real gap or makes it far too narrow.", "r²SCAN puts europium's filled 4f states too high, which often closes a gap, and then makes its magnetic order unreliable. In that functional the crystal's electrons nearly fill whole bands, so the real one may well be a semiconductor."]}, "run_times": {"this_property": ["r²SCAN single point with band energies, 8 runs (36 atoms, 200 k-points, spin-polarised): from 86 s (bands at 42 k-points) to 2.7 min (bands at 160 k-points) on 16 vCPUs (AMD EPYC), summing to 17 min.", "BoltzTraP2, band interpolation and Boltzmann transport, 3 runs (36 atoms): from 5 s (25 bands, 42 irreducible k-points) to 5 s (28 bands, 220 irreducible k-points) on 4 vCPUs (AMD EPYC), summing to 15 s.", "Together these used 4.5 vCPU-hours."]}}